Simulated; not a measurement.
{"formula": "CrBr3", "space_group": "R-3", "property": "surface energy and band edges", "of": {"face": "(0 1 -1 5)", "termination": "Br, with Br at 0.91 Å beneath it as cut"}, "method": {"name": "r²SCAN+U+rVV10 (U = 1 eV on Cr) on a slab, with HSE06 for the band edges that are marked so", "program": "dft", "known_error": "Magnets with a gap are untested, and on ten faces of other crystals ionisation energies were on average 0.8 eV too low in r²SCAN and 0.4 eV off in HSE06, and up to 1.7 and 1.1 too low. No slab in those tests had a U."}, "notes": ["The slab was started in the crystal's magnetic order, and no other was tried at the face.", "The band edges are the crystal's own, and leave out the face's states in the gap.", "Layers, chains or molecules can stay where the learned potential left them, with forces under the limit, so the outer atoms' moves are unsure.", "The moments are sizes, for each element's outermost atoms, however deep those lie. Each is within a sphere whose radius is about 0.4 of its atom's shortest bond, so a change in that bond at the face changes the value by that alone.", "The cut isn't flat, but goes round some atoms.", "The cut breaks 2.9 Cr–Br (2.51 Å) bonds per nm², for the two new faces together.", "With a U, the d or f electrons at a face may have several states, and no other was sought.", "The slab is bare and stoichiometric. A learned potential (PET-OMat) chose its cut and starting positions, from which r²SCAN+U+rVV10 relaxed it, with its middle held. A reconstruction may have been missed.", "The remaining notes are on the crystal's structure and ground state.", "In our tests on five chlorides and bromides, the gap in r²SCAN with a U was up to 1.5 eV too narrow.", "r²SCAN+U+rVV10 can choose the wrong magnetic order, or give one to a crystal that really has none."], "structure": {"cell": {"a": 6.34, "c": 18.343}, "sites": [["Cr", "6c", 0, 0, 0.1664], ["Br", "18f", -0.0184, 0.3159, 0.0883]], "relaxed_in": "r²SCAN+U+rVV10 (U = 1 eV on Cr)", "starting_structure": "a measured one from the Crystallography Open Database", "slab": {"atoms": 48, "thickness_A": 18.3, "surface_cell": {"a": 6.34, "b": 11.45, "gamma": 73.9}}}, "values": {"surface_energy_J_per_m2": 0.33, "ionisation_energy_eV": 7.1, "electron_affinity_eV": 5.0, "ionisation_energy_hse06_eV": 7.56, "electron_affinity_hse06_eV": 4.58, "gap_at_face_eV": 1.42, "filled_surface_states_above_valence_top_eV": 0.26, "empty_surface_states_below_conduction_bottom_eV": 0.42, "tensile_surface_stress_averaged_over_directions_N_per_m": 0.0, "outer_atoms_move_out_from_slab_middle_A": {"Br": -0.04}, "moment_within_spheres_of_topmost_atoms_μB": {"Cr": 2.81}, "their_moment_within_spheres_in_the_crystal_μB": {"Cr": 2.91}}, "ground_state": {"method": "r²SCAN+U+rVV10", "program": "dft", "energy_above_hull_meV_per_atom": 0, "magnetic_order": "ferromagnetic"}, "run_times": {"this_property": ["The learned potential PET-OMat, first guess at the structure, which DFT may not use (8 atoms): 8 s on 4 vCPUs (AMD EPYC).", "The learned potential PET-OMat, screening and relaxations of candidate slabs, 3 runs (at most 96 atoms): from 39 s (1 face) to 2.1 min (14 faces) on 16 vCPUs (AMD EPYC), summing to 3.5 min.", "r²SCAN+U+rVV10 relaxation in a fixed cell, 6 runs (spin-polarised, cell with vacuum): from 14 s (24 atoms, 9 k-points, 4 steps) to 3.7 min (64 atoms, 6 k-points, 5 steps) on 16 vCPUs (Intel Xeon), summing to 9.1 min.", "r²SCAN+U+rVV10 single point, 9 runs (spin-polarised): from 12 s (8 atoms, 88 k-points) to 99 s (64 atoms, 8 k-points, cell with vacuum) on 16 vCPUs (Intel Xeon), summing to 8.0 min.", "r²SCAN+U+rVV10 single point, 3 runs (spin-polarised): from 18 s (8 atoms, 4×4×4 k-mesh) to 31 s (24 atoms, 4 k-points, cell with vacuum) on 4 vCPUs (Intel Xeon), summing to 78 s.", "r²SCAN+U+rVV10 single point with band energies, 3 runs (spin-polarised, cell with vacuum): from 46 s (32 atoms, 16 k-points, bands at 8 k-points) to 3.3 min (48 atoms, 8 k-points, bands at 17 k-points) on 16 vCPUs, summing to 6.4 min.", "r²SCAN+U+rVV10 single point with band energies (8 atoms, 50 k-points, bands at 1 k-point, spin-polarised): 14 s on 4 vCPUs (Intel Xeon).", "HSE06 single point with band energies (8 atoms, 50 k-points, bands at 3 k-points, spin-polarised): 24 s on 16 vCPUs (AMD EPYC).", "HSE06 single point, 3 runs (spin-polarised, cell with vacuum): from 58 s (24 atoms, 4 k-points) to 2.3 min (32 atoms, 4 k-points) on 16 vCPUs (Intel Xeon), summing to 5.6 min.", "Together these used 8.9 vCPU-hours.", "These runs were for 3 cuts of its faces together."]}}